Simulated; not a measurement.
{"material": "amorphous SiO₂/largely crystalline HfO₂ with an oxide layer of 75% Po and 25% Dy", "family": "dipole layers between amorphous silica and largely crystalline hafnia", "design": {"dopant": "Dy", "codopant": "Po", "share": 75}, "added_cations_1e14_per_cm2": {"Dy": 1.81, "Po": 5.44}, "method": "Learned potentials made this structure. NEP89 quenched the two films, and PET-MAD relaxed them, and then, with every mass set to 25 u, melted the middle of the stack at 5000 K, held it at 3200 K for 4.5 ps, cooled it to 1400 K in 9 ps and then to 100 K, and relaxed it. r²SCAN in our DFT code at 500 eV (PAW, Γ point, dipole correction) then relaxed it for up to 12 steps, towards 0.12 eV/Å. Atoms tagged 0 stayed where the potentials put them, and those tagged 2 moved as one body. The undoped stacks' and crystalline oxides' values were calculated beforehand in our DFT code, with the same PAW files. A threshold shift is the vacuum step of a blank, which is the same stack with a layer of HfO₂, less this stack's. The learned potential is poor for open 4f shells, so it melted Y in place of Dy, and only the DFT relaxation tells the two apart. There Dy is trivalent, with its 4f electrons held in the core, so their levels are left out of the gap.", "check_against_measurements": "This method missed its check: for six elements, differences between mean shifts were 0.32 V off, where 0.25 was allowed and predicting no change gives 0.44. That supports a large change's direction, and not its size. The other quantities are unchecked. Measured with Dy alone, in other stacks: about −0.25 V from a 1 nm cap, of which an unknown share reached the interface (Van Elshocht et al., Journal of Vacuum Science and Technology B 27, 209, 2009). No measured shift was compared for Po.", "limits": "There is no silicon channel, gate metal or fixed charge, and the layer was put at the interface by hand. The potentials have no explicit long-range electrostatics. PET-MAD's energies favour large dipoles more than r²SCAN's do, so it probably exaggerates differences between layers. The slab's free faces can set its gap. The melt's height is fixed by an assumed volume for each oxide, which the added thickness mostly repeats.", "note": "This is one small glass. Its step scatters from glass to glass by 0.6 to 1.2 V, depending on the layer, so only the mean of many is a prediction. A state's shares are as our DFT code divides it among the atoms, and another division would give other shares.", "caution": "Some of these results are doubtful; see the notes after them.", "zero_of_the_shifts": "The blank only adds HfO₂ to HfO₂, which should shift nothing, yet its vacuum step lies 0.26 ± 0.05 V from that of the stack with no layer, for an unknown cause. So the zero of these shifts is unsure by about that much, and those from the blank were mostly more negative than the measured ones.", "threshold_shift_of_all_cells_V": {"mean": -0.756, "standard_error": 0.068, "cells": 127, "mean_from_the_stack_with_no_layer": -0.495}, "r2SCAN": {"vacuum_step_hafnia_less_silica_eV": -1.24, "slab_gap_eV": 3.509, "highest_filled_state_shares": {"O": 0.95, "Si": 0.0, "Hf": 0.04, "Po": 0.01, "Dy": 0.0}, "lowest_empty_state_shares": {"O": 0.49, "Si": 0.02, "Hf": 0.02, "Po": 0.46, "Dy": 0.01}, "threshold_shift_V": -0.174, "largest_force_left_eV_per_angstrom": 0.434, "dopants": {"Dy": {"effective_coordination_number": 5.73, "oxygen_bond_angstrom": 2.283, "share_of_its_oxygens_on_Si": 0.18, "share_of_its_oxygens_on_Hf": 0.55}, "Po": {"effective_coordination_number": 4.01, "oxygen_bond_angstrom": 2.12, "share_of_its_oxygens_on_Si": 0.45, "share_of_its_oxygens_on_Hf": 0.3}}, "Si_O_Si_bridges": 41, "oxygens_on_one_Si": 14, "O_O_bonds": 0}, "structure_from_the_learned_potentials": {"cell_angstrom": [10.5, 10.5, 29.0], "elements": "O O O O O Si Si O Si Si Si O Si Si O O O Si O Si Si O O Si Si Si O O O O O Si O O O O O O O O Si O O O Si O O O O O O O O Si O O O Si Si O Si Si Si O Si O Si O O O O O Hf O O O Hf O Hf O O O O O O O Hf O O O Hf Hf O O O O Hf O O O O O O Hf Hf O Hf O Hf O O Hf O O Hf Hf O O Hf O Hf O Hf O Hf O Hf O O Hf O Hf O O Hf O O O O O O O Hf Hf O Po O Po O O Po O O Dy Po O O O Dy Po O O O O O Po O", "tags": "10101100000011110010110100110001001100111010000101011100101101001011011021122222121211221221222121211111111222211122211221121112221212122121121111111111111111111111111", "positions_angstrom": [[9.858, 7.495, 10.589], [6.463, 9.793, 5.082], [8.51, 5.968, 12.332], [7.145, 3.904, 5.463], [6.975, 6.667, 14.499], [9.246, 0.813, 8.807], [5.062, 9.721, 5.92], [4.737, 3.018, 6.006], [2.286, 0.317, 6.0], [1.471, 7.931, 7.269], [6.609, 5.971, 8.355], [3.157, 4.156, 7.736], [1.619, 5.65, 13.263], [9.698, 5.995, 11.227], [1.172, 8.248, 8.854], [6.672, 7.656, 18.011], [5.326, 6.929, 7.981], [5.747, 4.28, 6.198], [3.074, 5.741, 12.486], [3.699, 2.698, 7.196], [0.202, 8.785, 10.045], [4.435, 2.314, 11.165], [3.79, 0.089, 5.364], [5.285, 2.105, 12.525], [8.681, 3.822, 6.031], [6.807, 9.943, 8.349], [9.675, 9.913, 9.486], [4.686, 7.17, 10.81], [4.597, 8.189, 5.81], [6.177, 4.528, 7.749], [0.676, 4.201, 8.375], [3.688, 1.819, 9.848], [8.748, 3.639, 7.651], [8.982, 10.395, 5.143], [0.555, 5.636, 12.017], [6.873, 6.277, 9.914], [1.889, 9.407, 6.711], [8.011, 6.479, 7.635], [9.675, 2.207, 9.58], [7.606, 0.783, 8.794], [2.181, 4.232, 9.015], [4.516, 2.015, 8.415], [4.763, 0.732, 13.271], [9.978, 0.842, 7.359], [9.97, 1.032, 5.743], [5.452, 10.163, 7.459], [8.366, 7.775, 5.32], [2.373, 2.807, 9.788], [2.732, 6.909, 7.016], [1.31, 0.896, 18.572], [0.962, 0.732, 5.136], [5.035, 3.43, 13.431], [3.251, 0.243, 10.101], [3.24, 6.497, 11.064], [9.45, 2.54, 5.384], [2.49, 1.681, 6.873], [6.856, 7.916, 12.035], [7.912, 9.303, 5.661], [6.23, 7.638, 10.581], [6.449, 8.958, 9.629], [9.066, 6.73, 6.375], [7.755, 7.154, 13.182], [4.341, 6.862, 6.671], [4.889, 5.607, 5.766], [3.06, 4.545, 16.704], [9.337, 5.275, 5.693], [9.726, 3.733, 8.949], [1.408, 7.002, 14.177], [0.046, 7.358, 6.705], [2.648, 5.529, 9.886], [9.38, 4.811, 10.125], [7.828, 9.237, 7.295], [9.718, 9.451, 22.378], [1.825, 5.929, 20.106], [6.75, 4.641, 17.91], [0.331, 0.701, 22.098], [7.05, 7.701, 23.469], [5.898, 2.451, 23.908], [4.459, 2.449, 22.388], [3.09, 9.443, 23.851], [9.519, 9.399, 20.209], [0.646, 5.952, 23.914], [1.709, 9.417, 19.953], [5.899, 5.954, 23.908], [9.232, 0.697, 18.213], [6.997, 2.572, 19.892], [7.05, 4.202, 23.474], [3.089, 5.946, 23.862], [10.168, 2.402, 16.42], [0.332, 4.199, 22.102], [9.715, 2.451, 22.381], [2.81, 7.721, 19.771], [3.053, 0.7, 21.903], [5.579, 4.199, 22.092], [3.09, 2.442, 23.867], [9.459, 4.272, 18.259], [9.717, 5.951, 22.377], [3.823, 2.376, 20.192], [0.646, 2.448, 23.918], [4.101, 7.646, 18.214], [8.618, 0.266, 12.619], [6.914, 9.418, 19.929], [3.84, 0.077, 17.876], [5.537, 6.05, 18.58], [0.457, 5.685, 18.67], [6.952, 6.059, 20.045], [0.188, 9.484, 18.495], [5.58, 7.697, 22.083], [4.461, 5.947, 22.388], [3.056, 7.687, 21.902], [8.337, 2.455, 23.846], [8.121, 7.796, 19.687], [4.123, 5.116, 15.603], [4.322, 5.915, 20.278], [1.798, 7.696, 23.487], [1.797, 4.196, 23.494], [8.306, 4.201, 21.889], [2.61, 3.027, 16.449], [1.164, 2.612, 15.108], [8.306, 0.705, 21.889], [7.047, 0.702, 23.472], [9.539, 6.1, 20.13], [3.002, 0.532, 19.648], [8.337, 9.452, 23.839], [3.085, 4.229, 19.873], [1.218, 7.624, 18.342], [7.879, 0.793, 19.775], [3.054, 4.189, 21.91], [0.647, 9.449, 23.915], [4.463, 9.448, 22.38], [9.15, 8.147, 17.934], [1.799, 0.697, 23.49], [9.528, 2.392, 20.229], [0.334, 7.702, 22.093], [7.943, 4.274, 19.633], [5.899, 9.451, 23.901], [8.338, 5.955, 23.841], [1.403, 4.29, 14.076], [8.308, 7.699, 21.886], [4.254, 9.44, 20.204], [3.947, 4.655, 18.088], [5.577, 0.701, 22.086], [10.492, 2.402, 18.428], [5.514, 9.472, 18.29], [6.679, 0.624, 18.108], [2.767, 9.748, 11.878], [10.408, 1.635, 13.773], [2.218, 7.814, 15.94], [5.869, 9.46, 16.212], [3.349, 9.104, 14.64], [5.984, 4.135, 15.104], [8.83, 8.17, 13.88], [8.664, 10.245, 15.456], [7.675, 8.25, 16.038], [4.138, 0.433, 15.352], [5.754, 2.356, 16.0], [2.286, 1.05, 14.571], [6.773, 2.002, 11.939], [7.874, 1.505, 16.436], [9.998, 9.992, 13.943], [7.892, 2.787, 14.458], [1.386, 3.776, 18.975], [2.335, 7.859, 11.174], [0.807, 9.766, 11.29], [1.73, 5.498, 16.872], [8.676, 2.332, 12.652], [0.765, 9.194, 16.238]]}, "structure_after_r2SCAN": {"cell_angstrom": [10.5, 10.5, 29.0], "elements": "O O O O O Si Si O Si Si Si O Si Si O O O Si O Si Si O O Si Si Si O O O O O Si O O O O O O O O Si O O O Si O O O O O O O O Si O O O Si Si O Si Si Si O Si O Si O O O O O Hf O O O Hf O Hf O O O O O O O Hf O O O Hf Hf O O O O Hf O O O O O O Hf Hf O Hf O Hf O O Hf O O Hf Hf O O Hf O Hf O Hf O Hf O Hf O O Hf O Hf O O Hf O O O O O O O Hf Hf O Po O Po O O Po O O Dy Po O O O Dy Po O O O O O Po O", "tags": "10101100000011110010110100110001001100111010000101011100101101001011011021122222121211221221222121211111111222211122211221121112221212122121121111111111111111111111111", "positions_angstrom": [[9.906, 7.512, 10.609], [6.463, 9.793, 5.082], [8.477, 5.87, 12.19], [7.145, 3.904, 5.463], [7.135, 6.561, 14.435], [9.319, 0.735, 8.834], [5.062, 9.721, 5.92], [4.737, 3.018, 6.006], [2.286, 0.317, 6.0], [1.471, 7.931, 7.269], [6.609, 5.971, 8.355], [3.157, 4.156, 7.736], [1.661, 5.559, 13.043], [9.696, 5.98, 11.124], [1.24, 8.226, 8.844], [6.978, 7.464, 17.565], [5.326, 6.929, 7.981], [5.747, 4.28, 6.198], [3.103, 5.773, 12.3], [3.699, 2.698, 7.196], [0.412, 8.754, 10.143], [4.508, 2.102, 11.139], [3.79, 0.089, 5.364], [5.569, 2.023, 12.335], [8.681, 3.822, 6.031], [6.807, 9.943, 8.349], [9.857, 9.879, 9.499], [4.514, 7.395, 10.669], [4.597, 8.189, 5.81], [6.177, 4.528, 7.749], [0.676, 4.201, 8.375], [3.655, 1.822, 9.826], [8.748, 3.639, 7.651], [8.982, 10.395, 5.143], [0.533, 5.498, 11.87], [6.766, 6.265, 9.925], [1.889, 9.407, 6.711], [8.011, 6.479, 7.635], [9.713, 2.183, 9.574], [7.675, 0.725, 8.836], [2.182, 4.283, 9.0], [4.516, 2.015, 8.415], [5.381, 0.619, 13.15], [9.978, 0.842, 7.359], [9.97, 1.032, 5.743], [5.452, 10.163, 7.459], [8.366, 7.775, 5.32], [2.445, 2.938, 9.875], [2.732, 6.909, 7.016], [1.73, 0.682, 18.15], [0.962, 0.732, 5.136], [5.278, 3.317, 13.262], [3.055, 0.332, 10.034], [3.09, 6.653, 10.926], [9.45, 2.54, 5.384], [2.49, 1.681, 6.873], [6.708, 7.81, 12.018], [7.912, 9.303, 5.661], [6.114, 7.652, 10.53], [6.45, 8.97, 9.623], [9.066, 6.73, 6.375], [7.738, 7.056, 13.027], [4.341, 6.862, 6.671], [4.889, 5.607, 5.766], [3.396, 4.286, 16.22], [9.337, 5.275, 5.693], [9.738, 3.704, 8.916], [1.398, 6.835, 14.042], [0.046, 7.358, 6.705], [2.585, 5.644, 9.754], [9.321, 4.806, 10.035], [7.828, 9.237, 7.295], [10.106, 9.197, 21.886], [2.188, 5.654, 19.627], [7.081, 4.392, 17.281], [0.719, 0.448, 21.606], [7.438, 7.447, 22.977], [6.286, 2.197, 23.416], [4.847, 2.195, 21.896], [3.478, 9.189, 23.359], [9.86, 9.176, 19.724], [1.034, 5.698, 23.422], [2.093, 9.162, 19.461], [6.287, 5.701, 23.416], [9.686, 0.464, 17.736], [7.437, 2.253, 19.185], [7.439, 3.948, 22.982], [3.477, 5.692, 23.37], [10.679, 2.13, 15.913], [0.72, 3.946, 21.61], [10.104, 2.198, 21.889], [3.142, 7.444, 19.306], [3.441, 0.446, 21.411], [5.967, 3.945, 21.6], [3.478, 2.188, 23.375], [9.812, 3.993, 17.73], [10.105, 5.698, 21.885], [4.222, 2.139, 19.727], [1.035, 2.195, 23.426], [4.429, 7.418, 17.724], [8.642, 0.279, 12.23], [7.26, 9.143, 19.563], [4.314, -0.026, 17.487], [5.882, 5.784, 18.044], [0.835, 5.407, 18.183], [7.317, 5.752, 19.474], [0.588, 9.27, 18.016], [5.968, 7.444, 21.591], [4.85, 5.694, 21.896], [3.444, 7.433, 21.41], [8.726, 2.201, 23.354], [8.485, 7.529, 19.232], [4.465, 5.028, 15.236], [4.699, 5.664, 19.757], [2.187, 7.443, 22.995], [2.185, 3.942, 23.002], [8.694, 3.947, 21.397], [3.053, 2.762, 15.778], [1.546, 2.323, 14.465], [8.694, 0.452, 21.397], [7.435, 0.448, 22.98], [9.894, 5.834, 19.624], [3.372, 0.322, 19.234], [8.726, 9.198, 23.347], [3.468, 3.973, 19.4], [1.54, 7.348, 17.88], [8.334, 0.455, 19.294], [3.442, 3.935, 21.418], [1.036, 9.195, 23.423], [4.851, 9.194, 21.888], [9.482, 7.958, 17.463], [2.187, 0.443, 22.998], [9.925, 2.18, 19.738], [0.722, 7.448, 21.601], [8.363, 3.984, 19.16], [6.287, 9.197, 23.409], [8.726, 5.701, 23.349], [1.556, 4.12, 13.744], [8.697, 7.445, 21.394], [4.62, 9.184, 19.729], [4.315, 4.319, 17.598], [5.965, 0.447, 21.594], [10.914, 2.156, 17.935], [5.844, 9.194, 17.992], [7.21, 0.113, 17.552], [2.92, 9.912, 11.934], [10.537, 1.533, 13.331], [2.567, 7.701, 15.511], [5.974, 9.326, 15.686], [3.534, 8.983, 14.262], [6.3, 3.992, 14.894], [8.863, 8.124, 13.542], [8.834, 10.228, 15.055], [8.002, 8.255, 15.721], [4.71, 0.31, 15.161], [6.071, 2.025, 15.688], [2.524, 0.848, 13.431], [6.965, 2.163, 11.557], [8.288, 1.474, 16.099], [10.045, 9.937, 13.446], [8.169, 2.742, 14.143], [1.778, 3.506, 18.504], [2.069, 7.881, 11.151], [0.863, 9.872, 11.374], [2.067, 5.19, 16.451], [8.857, 2.33, 12.291], [1.226, 9.156, 15.957]]}, "notes_on_the_results": {"known_limit": "Where our DFT code holds a lanthanide's 4f shell in the core, it uses pslibrary's PAW files with an added f projector. That projector was set by agreement with VASP, so a repeat in VASP isn't wholly independent. "}, "run_times": ["melt and quench of 2 cells with the learned potential PET-MAD, 64 runs (167 atoms): 2,096 to 4,806 s each on 4 vCPUs (AMD EPYC, Intel Xeon).", "r²SCAN relaxation in our DFT code, 128 runs (167 atoms): 538 to 2,374 s each on 16 vCPUs (AMD EPYC, Intel Xeon).", "HSE06 single point in our DFT code, 4 runs (167 atoms): 766 to 1,958 s each on 16 vCPUs (AMD EPYC, Intel Xeon)."]}